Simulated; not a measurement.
{"formula": "CaNb(PO4)2", "space_group": "C2/m", "property": "effective masses", "method": {"name": "r²SCAN without spin–orbit coupling or phonons, as the bare bands' conductivity masses, averaged over each edge's carriers at 300 K", "program": "The DFT code and BoltzTraP2 26.3.1", "known_error": "We have no test on magnets or on bands as narrow as its electrons' and holes', whose masses depend strongly on the functional, and whose real carriers often hop as small polarons."}, "notes": ["A carrier's mass is the harmonic mean over directions.", "The distance to the next band is the least at one k-point, among the states within 0.1 eV of the edge.", "The masses are averaged over magnetic domains.", "The moments are held in their order, which a real crystal may have lost at 300 K. Another order, even of nearly the same energy, can halve or double a heavy mass.", "Values are capped at 50 mₑ. A heavier mass is only rough, and the interpolation's noise can make it far too light.", "The remaining notes are on the crystal's structure and ground state.", "r²SCAN can choose the wrong magnetic order, or give one to a crystal that really has none."], "caution": "Some of these results are doubtful; see the notes after them.", "values": {"electron_mass_mₑ": 6.6, "electron_masses_by_direction_mₑ": {"along b": 4.6, "at 3° from the normal to the bc plane": 5.6, "at 3° from c": 18}, "electron_density_of_states_mass_mₑ": 5.1, "effective_density_of_conduction_states_at_300_K_per_cm3": 2.9e+20, "distance_to_the_next_conduction_band_of_its_spin_eV": 0.17, "hole_mass_mₑ": 15, "hole_masses_by_direction_mₑ": {"along b": 6.0, "along a": 30, "normal to the ab plane": "over 50"}, "hole_density_of_states_mass_mₑ": 13, "effective_density_of_valence_states_at_300_K_per_cm3": 1.2e+21, "distance_to_the_next_valence_band_of_its_spin_eV": 2.59}, "structure": {"cell": {"a": 8.114, "b": 5.334, "c": 7.141, "beta": 91.82}, "sites": [["Ca", "2a", 0, 0, 0], ["Nb", "2c", 0, 0, 0.5], ["P", "4i", 0.3591, 0, 0.7352], ["O", "4i", 0.2369, 0, 0.563], ["O", "4i", 0.2766, 0, 0.9193], ["O", "8j", 0.0338, 0.26, 0.2833]], "relaxed_in": "r²SCAN", "starting_structure": "a calculated one from the Alexandria database"}, "ground_state": {"method": "r²SCAN", "program": "dft", "energy_above_hull_meV_per_atom": 48, "magnetic_order": "antiferromagnetic"}, "notes_on_the_results": {"notes": ["Holes: 6.01 mₑ along b, 30.5 along a and 1000 normal to the ab plane, with a harmonic mean of 15.0. Their density-of-states mass, with all bands and valleys, is 13.3 mₑ. At the edge's own wavevector, the next band of its spin lies 2.91 eV lower. Among the states within 0.1 eV of the edge, that vertical distance falls to about 2.59 eV.", "The gap of these bands, 0.99 eV, is well under HSE06's, 2.36, so their edges may be other states than the real ones, or have other shapes.", "The magnetic cell is twice as large as the crystal's primitive cell. That folds the bands, so the next band can be the same one, brought from another wavevector.", "The remaining notes are on the crystal's structure and ground state.", "Without a U, the gap in r²SCAN of a compound with moments on an open d shell can be several times too narrow."]}, "run_times": {"this_property": ["r²SCAN single point with band energies, 4 runs (24 atoms, 150 k-points, spin-polarised): from 45 s (bands at 101 k-points) to 94 s (bands at 300 k-points) on 16 vCPUs (AMD EPYC), summing to 4.8 min.", "BoltzTraP2, band interpolation and Boltzmann transport (24 atoms, 6 bands, 361 irreducible k-points): 5 s on 4 vCPUs (Intel Xeon).", "Together these used 77 vCPU-minutes."]}}